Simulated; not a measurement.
{"step": "MoH(NH2)Cp2* + H* → Mo(NH2)Cp2* + H2*", "abbreviations": {"Cp": "cyclopentadienyl, C5H5"}, "face": "β-Mo₂N(001)", "about": "Part of a network of reactions for the thermal atomic layer deposition of Mo2N on itself. The slab was cut from the crystal at rev-vdW-DF2's lattice (a = 4.244, c = 7.987 Å), and is 10.3 Å thick, with its lowest 67% of atoms held and Mo and N outermost. In rev-vdW-DF2 it had the lowest surface energy of 12 endings with the film's own formula, of 8 low-index faces that aren't polar, each in its smallest cell. In rev-vdW-DF2's tests of this slab with Cl, CO and an adatom, a finer k-mesh than the energies' moved an energy of adsorption by up to 0.03 eV (1.3%), a wider cell (where the site was the same) by 0.01 eV (0.4%), and more held layers by 0.01 eV (0.6%), where the percentages are of those energies' mean size. In rev-vdW-DF2 3.5% of the bulk crystal's phonon modes are imaginary, down to 125i cm⁻¹, so it may distort, though this slab didn't. By that functional's static energies this ending would take up more N wherever the film is stable, so a lone fragment here binds to a face that would probably be partly covered. Vibrations are taken on a rigid slab, so by the reduced mass the stretch of a bond to one of its N, other than H's, can be a quarter or more too low. The film is taken to be this form of the crystal, though it may grow in another, or be amorphous.", "method": "Plane-wave PAW DFT in our DFT code. rev-vdW-DF2 made the structures and vibrations, from starts that learned potentials proposed, and r²SCAN+rVV10, optB88-vdW and RPBE are single points on those structures. optB88-vdW is close kin to rev-vdW-DF2, so their agreement shows little, and RPBE has no dispersion, so it binds large fragments too weakly. A star marks what is adsorbed. Each fragment is alone in its cell on a clean face, where a film that grows is crowded and rough. Energies are electronic, with no zero-point energy unless they say so. The slab is Mo108N54, with its lowest 108 atoms held, in a cell of 1.62 nm² by 30 Å, with a dipole correction. Its k-mesh is 2×2 shifted for structures and 2×2 shifted for energies, which are extrapolated from a Gaussian smearing of 0.2 eV. Each energy had a search for lower electronic states. rev-vdW-DF2's also tested for a magnet, and the other methods have spin only where it found one. Wavenumbers are with the slab held still, so by the reduced mass the stretch of a bond to one of its atoms is too low, by up to about half where that atom is much the lighter. Reactants and products are each at their lowest found, and apart, from runs that aren't among those timed here. For a metal complex that any cycle doses, a whole silane, H2, O2, O3 and N2O, that is only among the forms in which it lands from the gas. Atoms count as bonded within 1.22 times the sum of their covalent radii plus 0.1 Å, and hollows of different stacking aren't told apart.", "search": "The learned potential PET-MAD began 36 scans and 80 guesses with the bonds half made, and refined the lowest, which it also tried at 24 other places. Another learned potential climbed from 32 copies of the lowest tops. DFT tried 3 of the lowest paths, and a lower one may exist. Moves between sites and conformers are taken to be faster than the step. One calculator jumped between all these structures, which is the likely cause of any warning on its trajectory's energy.", "known_errors": ["Against 15 barriers of small molecules on Ru, Rh, Ir and NiAl, derived from measurements (three are those of functionals that match molecular beams, one of them RPBE), the mean absolute error was 0.41 eV (46% of the mean size) in rev-vdW-DF2, 0.50 (55%) in r²SCAN+rVV10, 0.35 (39%) in optB88-vdW and 0.16 (18%) in RPBE. On average rev-vdW-DF2 put the 7 from the gas 0.56 eV (77%) too low, the 5 splittings on the surface 0.29 eV (31%) too low and the 3 recombinations 0.28 eV (22%) too high. In rev-vdW-DF2, 29 differences between them of over 0.2 eV (0.87 on average) were 58% off, and 86% had the right sign. So rev-vdW-DF2 missed our pass mark (0.2 eV and 25%, with differences under 50% off and 85% right in sign). RPBE met it. Trends between faces are barely tested. No measured case had a halogen, a precursor or a large ligand, or was on Mo or a silicide.", "In all 26 whole reactions that were checked against tabulated enthalpies (of metal halides, carbonyls and RuO₄), all four methods put the way from the gaseous precursor to the film too far uphill, by a mean 1.6 to 1.9 eV a molecule (47% to 57% of the mean size). Their spread doesn't show this error, and how it's shared among the steps is unknown.", "A random 162 steps were searched again on PET-MAD alone, about three times as hard and from another seed. In rev-vdW-DF2 its top was over 0.1 eV lower (about 14% of a typical barrier) in 24, and that much higher in 11. Only 10 of the lower ones were converged saddles that lead to the products, and those were at most 0.5 eV lower.", "As a test of the program alone, VASP made r²SCAN+rVV10 single points on the same structures for 1099 steps of smaller fragments without spin. Its barriers differed from our DFT code's by a mean 0.004 eV (0.6% of their mean size), and by at most 0.03."], "outcome": "The top is a saddle that was converged on DFT's forces, with a negative curvature along its mode. DFT relaxations from its two sides gave the structures before and after it. Those could stop at 0.05 eV/Å, so either may be a shelf and no true minimum.", "top_above_the_reactants_eV": {"rev-vdW-DF2": 1.28, "r²SCAN+rVV10": 1.31, "optB88-vdW": 1.19, "RPBE": 1.22, "range": "0.12 eV, 10% of their mean size (0.12 eV without RPBE)"}, "reaction_energy_eV": {"rev-vdW-DF2": 0.43, "r²SCAN+rVV10": 0.39, "optB88-vdW": 0.32, "RPBE": 0.34, "range": "0.11 eV, 30% of their mean size (0.11 eV without RPBE)", "signs": "agree"}, "rates": {"about": "By transition-state theory, at kT/h over the highest in free energy of the top and the two sides, with no tunnelling, diffusion or count of equivalent paths. Where two fragments meet, a constant is per site, and is to be multiplied by both coverages. The adsorbate's atoms vibrate harmonically on a rigid slab, with imaginary modes and those under 50 cm⁻¹ raised to that, which understates the entropy of what is loosely bound.", "°C": [200, 300, 400], "forward": {"rev-vdW-DF2_zero_point_change_to_the_top_eV": -0.01, "rev-vdW-DF2_prefactor_over_the_top_at_300_°C_per_s": "2.2e+13", "log10_rate_constant_per_s": {"rev-vdW-DF2": [-0.3, 2.2, 4.0], "r²SCAN+rVV10": [-0.6, 1.9, 3.7], "optB88-vdW": [0.7, 3.0, 4.6], "RPBE": [0.3, 2.7, 4.4], "range": [1.3, 1.1, 0.9], "range_without_RPBE": [1.3, 1.1, 0.9]}}, "backward": {"rev-vdW-DF2_zero_point_change_to_the_top_eV": -0.12, "rev-vdW-DF2_prefactor_over_the_top_at_300_°C_per_s": "4.4e+13", "log10_rate_constant_per_s": {"rev-vdW-DF2": [5.7, 7.2, 8.3], "r²SCAN+rVV10": [5.0, 6.6, 7.8], "optB88-vdW": [5.5, 7.1, 8.2], "RPBE": [5.3, 6.9, 8.0], "range": [0.7, 0.6, 0.5], "range_without_RPBE": [0.7, 0.6, 0.5]}}}, "in_rev-vdW-DF2": {"apart": {"MoH(NH2)Cp2*": "Mo to 4 Mo; C to 1 Mo (×2); C to 2 Mo (×2); H to 1 Mo (×2); N to 1 Mo", "H*": "H to 4 Mo", "Mo(NH2)Cp2*": "Mo to 3 Mo and 1 N; C to 1 Mo (×2); C to 2 Mo (×2); H to 1 Mo (×2); N to 1 Mo", "H2*": "H to 1 Mo (×2)"}, "along_the_path": {"before": {"eV_against_the_top_on_the_structures_mesh": -1.21, "parting_Mo1–H22_Å": 1.81, "forming_H22–H26_Å": 2.96, "bonded": "Mo to 4 Mo; C to 2 Mo (×2); H to 1 Mo (×2); C to 1 Mo (×2); N to 1 Mo; H to 5 Mo"}, "top": {"eV_against_the_top_on_the_structures_mesh": 0.0, "parting_Mo1–H22_Å": 3.14, "forming_H22–H26_Å": 0.78, "bonded": "Mo to 4 Mo; C to 1 Mo (×3); C to 2 Mo (×2); H to 1 Mo; N to 1 Mo"}, "after": {"eV_against_the_top_on_the_structures_mesh": -0.43, "parting_Mo1–H22_Å": 5.34, "forming_H22–H26_Å": 0.76, "bonded": "Mo to 4 Mo; C to 2 Mo (×2); H to 1 Mo; C to 1 Mo (×2); N to 1 Mo"}}, "at_the_top": {"bonds_to_the_slab_Å": {"Mo1–Mo(s)": [2.81, 2.87, 2.95, 2.98], "C4–Mo(s)": [2.62], "C12–Mo(s)": [2.35, 2.39], "H13–Mo(s)": [2.14], "C14–Mo(s)": [2.42], "C18–Mo(s)": [2.32], "C20–Mo(s)": [2.35, 2.36], "N23–Mo(s)": [2.12]}, "own_bonds_Å": {"Mo1–C2": 2.23, "Mo1–C4": 2.27, "C2–C4": 1.44, "Mo1–C6": 2.35, "C4–C6": 1.45, "Mo1–C8": 2.35, "C6–C8": 1.42, "Mo1–C10": 2.28, "C2–C10": 1.44, "C8–C10": 1.43, "C12–C14": 1.47, "C14–C16": 1.39, "Mo1–C18": 2.57, "C16–C18": 1.45, "Mo1–H19": 2.16, "C12–C20": 1.48, "C18–C20": 1.51, "Mo1–N23": 2.16}, "bader_charge_e": -1.16, "bader_charges_e": {"Mo1": 0.86, "C2": -0.14, "C4": -0.23, "C6": -0.13, "C8": -0.12, "C10": -0.14, "C12": -0.26, "C14": -0.17, "C16": -0.01, "C18": -0.27, "C20": -0.29, "N23": -1.14}, "work_function_eV": {"clean": 4.16, "with_it": 3.49}, "d_band_centre_of_the_bonded_atoms_when_clean_eV": -0.32, "largest_move_of_a_slab_atom_Å": 0.25, "wavenumbers_cm-1": "318i 61 74 105 123 136 141 160 166 218 231 240 257 283 310 326 343 350 365 421 467 486 494 518 545 562 565 666 690 730 741 766 773 787 791 793 795 804 806 834 861 879 880 895 914 957 978 982 1010 1023 1030 1043 1055 1085 1146 1180 1221 1234 1318 1328 1340 1385 1395 1408 1510 2567 2604 2734 2864 3104 3107 3117 3123 3136 3141 3275 3422 3838", "structure_Å": "Mo1 0.00 0.00 1.82; C2 -1.70 0.71 3.08; H3 -2.11 1.71 2.99; C4 -2.16 -0.44 2.35; H5 -3.12 -0.48 1.80; C6 -1.42 -1.59 2.82; H7 -1.57 -2.61 2.51; C8 -0.51 -1.14 3.81; H9 0.21 -1.76 4.34; C10 -0.67 0.27 3.98; H11 -0.12 0.89 4.69; C12 4.85 -0.57 1.51; H13 5.89 -0.23 1.79; C14 4.36 -1.76 2.21; H15 4.99 -2.57 2.58; C16 3.03 -1.54 2.57; H17 2.43 -2.25 3.14; C18 2.54 -0.27 2.09; H19 1.90 0.30 2.80; C20 3.74 0.41 1.47; H21 3.93 1.46 1.86; H22 0.69 -3.05 2.12; N23 0.48 2.10 1.89; H24 -0.12 2.65 2.51; H25 1.44 2.43 2.03; H26 0.60 -3.78 1.88; Mo(s) -1.99 -0.12 -0.25; Mo(s) 2.16 -0.12 -0.19; Mo(s) 0.04 -2.19 -0.21; Mo(s) -0.03 1.99 -0.17; Mo(s) 6.35 -0.15 -0.30; Mo(s) 4.33 -2.13 -0.17; Mo(s) 4.30 1.91 -0.24"}}, "notes": ["Whatever has over nine atoms other than H is in a wider cell than the rest. Each energy is taken against its own cell's clean slab.", "Past the top further bonds part, to give Mo(NH2)(Cp)* + (Cp)* + H2*, so the path doesn't end at the equation's products, and any backward rate follows only from detailed balance."], "doubts": ["Some of these results are doubtful; see the notes after them."], "notes_on_the_results": {"doubts": ["MoH(NH2)Cp2* has a ring that lies on the slab, and holds its Mo by only one carbon, so it's well on the way to splitting.", "Mo(NH2)Cp2* has a ring that lies on the slab, and holds its Mo by only one carbon, so it's well on the way to splitting."]}, "run_times": ["a search for a fragment's poses with the learned potential PET-MAD (187 atoms): 1,698 s on 16 vCPUs (AMD EPYC).", "a search for a step's saddles with the learned potential PET-MAD (188 atoms): 7,477 s on 16 vCPUs (AMD EPYC).", "rev-vdW-DF2 search for a saddle and its ends in our DFT code, with the learned potential PET-MAD choosing the steps, 2 runs (188 atoms): 2,972 to 3,459 s each on 16 vCPUs (AMD EPYC).", "rev-vdW-DF2 relaxation of a slab in our DFT code (162 atoms): 446 s on 16 vCPUs (Intel Xeon).", "rev-vdW-DF2 single point on a slab in our DFT code, with a search for lower electronic states, 3 runs (162 to 188 atoms): 199 to 3,038 s each on 16 vCPUs (AMD EPYC, Intel Xeon).", "r²SCAN+rVV10 single point on a slab in our DFT code, with a search for lower electronic states, 2 runs (162 to 188 atoms): 519 to 559 s each on 16 vCPUs (Intel Xeon).", "optB88-vdW single point on a slab in our DFT code, with a search for lower electronic states, 2 runs (162 to 188 atoms): 121 to 144 s each on 16 vCPUs (AMD EPYC).", "RPBE single point on a slab in our DFT code, with a search for lower electronic states, 2 runs (162 to 188 atoms): 101 to 167 s each on 16 vCPUs (Intel Xeon).", "searches for saddles and their ends with a learned potential, and not DFT (188 atoms): 49 s on one shared H100.", "rev-vdW-DF2 force constants of an adsorbate by finite differences in our DFT code, 5 runs (188 atoms): 2,630 to 4,492 s each on 16 vCPUs (AMD EPYC, Intel Xeon)."]}